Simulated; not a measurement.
{"formula": "ZnS", "space_group": "P3m1", "property": "elastic stiffness", "method": {"name": "r²SCAN, from the stresses under strains of about 1% with the atoms relaxed, at 0 K", "program": "dft", "known_error": "In our tests of r²SCAN on semiconductors and insulators without moments, the bulk modulus was typically 6% from the measured one (167 crystals), and the shear modulus 4%, mostly too high (57)."}, "notes": ["The constants are the independent ones, in Voigt's notation, with x along a and y in the plane of a and b.", "The first three moduli are a polycrystal's, as Hill's means of Reuss's and Voigt's bounds, and they give the sound speeds and the Debye temperature. The hydrostatic bulk modulus is a single crystal's, in the limit of zero pressure. The minimum conductivity is Cahill's estimate of what vibrations alone would carry in the same solid fully disordered, at high temperature, and isn't the crystal's.", "An elastically stable crystal can still have unstable vibrations.", "The remaining notes are on the crystal's structure and ground state.", "The gap in r²SCAN is typically 20 to 30% too narrow, by our tests."], "values": {"bulk_modulus_GPa": 78.4, "shear_modulus_GPa": 35.6, "young_modulus_GPa": 92.8, "poisson_ratio": 0.3, "elastically_stable": true, "elastic_constants_GPa": {"C11": 129, "C12": 59.7, "C13": 45.1, "C33": 148, "C44": 30.5, "C14": 0.0}, "density_g_per_cm3": 4.13, "hydrostatic_bulk_modulus_GPa": 78.4, "bulk_modulus_bounds_GPa": [78.4, 78.4], "shear_modulus_bounds_GPa": [35.0, 36.2], "universal_anisotropy_index": 0.17, "bulk_over_shear_modulus": 2.2, "young_moduli_along_x_y_z_GPa": [97.2, 97.2, 126], "linear_compressibilities_along_x_y_z_per_TPa": [4.31, 4.31, 4.14], "longitudinal_sound_speed_km_per_s": 5.52, "transverse_sound_speed_km_per_s": 2.94, "mean_sound_speed_km_per_s": 3.28, "debye_temperature_K": 362, "minimum_lattice_thermal_conductivity_W_per_m_K": 0.87}, "measured": ["Measured on ZnS (sphalerite, F-43m): Debye temperature 310 K.", "Measured on ZnS (phase not stated): Debye temperature 309 K (from elastic constants).", "Measured on ZnS (zincblende, F-43m): Debye temperature 300 K (300 K).", "Measured on ZnS (F-43m): Poisson's ratio 0.32 (295 K, Voigt-Reuss-Hill average of measured elastic constants).", "Measured on ZnS (F-43m): Poisson's ratio 0.318 (isotropic average of measured elastic constants).", "Measured on ZnS (sphalerite, F-43m): Poisson's ratio 0.29 (CVD material).", "Measured on ZnS (phase not stated): Young's modulus 74 GPa.", "Measured on ZnS (phase not stated): Young's modulus 74.5 GPa.", "Measured on ZnS (sphalerite, F-43m): bulk modulus 75.2 GPa (isotropic polycrystal average).", "Measured on ZnS (zincblende, F-43m): bulk modulus 76.9 GPa (experimental value quoted from literature).", "Measured on ZnS (zincblende, F-43m): bulk modulus 76.37 GPa.", "Measured on ZnS (phase not stated): density 4.1 g/cm³.", "Measured on ZnS (wurtzite, P63mc): density 4.1 g/cm³ (300 K).", "Measured on ZnS (wurtzite 2H, P63mc): density 4.09 g/cm³ (X-ray density).", "Measured on ZnS (β, F-43m): longitudinal speed of sound 5.51 km/s.", "Measured on ZnS (sphalerite, F-43m): longitudinal speed of sound 5.31 km/s (mean value for mineral).", "Measured on ZnS (sphalerite, F-43m): longitudinal speed of sound 5.31 km/s.", "Measured on ZnS (F-43m): shear modulus 31.5 GPa (295 K, Voigt-Reuss-Hill average of measured elastic constants).", "Measured on ZnS (F-43m): shear modulus 30.9 GPa (isotropic average of measured elastic constants).", "Measured on ZnS (cubic, F-43m): shear modulus 33 GPa (polycrystal, 293 K).", "Measured on ZnS (F-43m): transverse speed of sound 2.776 km/s (295 K, Voigt-Reuss-Hill average of measured elastic constants).", "Measured on ZnS (sphalerite, F-43m): transverse speed of sound 2.56 km/s (mean value for mineral).", "Measured on ZnS (sphalerite, F-43m): transverse speed of sound 2.56 km/s."], "structure": {"cell": {"a": 3.809, "c": 49.843}, "sites": [["Zn", "1a", 0, 0, 0], ["Zn", "1a", 0, 0, 0.125], ["Zn", "1a", 0, 0, 0.2501], ["Zn", "1a", 0, 0, 0.3751], ["Zn", "1a", 0, 0, 0.625], ["Zn", "1a", 0, 0, 0.7501], ["Zn", "1b", "1/3", "2/3", 0.0625], ["Zn", "1b", "1/3", "2/3", 0.3126], ["Zn", "1b", "1/3", "2/3", 0.5001], ["Zn", "1b", "1/3", "2/3", 0.6876], ["Zn", "1b", "1/3", "2/3", 0.8751], ["Zn", "1c", "2/3", "1/3", 0.1876], ["Zn", "1c", "2/3", "1/3", 0.4376], ["Zn", "1c", "2/3", "1/3", 0.5626], ["Zn", "1c", "2/3", "1/3", 0.8125], ["Zn", "1c", "2/3", "1/3", 0.9376], ["S", "1a", 0, 0, 0.0782], ["S", "1a", 0, 0, 0.2033], ["S", "1a", 0, 0, 0.3283], ["S", "1a", 0, 0, 0.5782], ["S", "1a", 0, 0, 0.7033], ["S", "1a", 0, 0, 0.9532], ["S", "1b", "1/3", "2/3", 0.0156], ["S", "1b", "1/3", "2/3", 0.2657], ["S", "1b", "1/3", "2/3", 0.4532], ["S", "1b", "1/3", "2/3", 0.6407], ["S", "1b", "1/3", "2/3", 0.8282], ["S", "1c", "2/3", "1/3", 0.1407], ["S", "1c", "2/3", "1/3", 0.3908], ["S", "1c", "2/3", "1/3", 0.5158], ["S", "1c", "2/3", "1/3", 0.7657], ["S", "1c", "2/3", "1/3", 0.8908]], "relaxed_in": "r²SCAN", "starting_structure": "a calculated one from the Materials Project"}, "ground_state": {"method": "r²SCAN", "program": "dft", "energy_above_hull_meV_per_atom": 0, "magnetic_order": "none"}, "run_times": {"this_property": ["r²SCAN relaxation in a fixed cell for the elastic constants, 5 runs (32 atoms, 64 k-points): from 16 s (1 step) to 60 s (4 steps) on 16 vCPUs (AMD EPYC), summing to 4.1 min."]}}